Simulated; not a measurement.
{"formula": "SnSe2", "space_group": "P-3m1", "property": "quasiparticle band gap", "method": {"name": "G₀W₀ from r²SCAN, without phonons or spin–orbit coupling, but for the values that name the coupling", "program": "dft", "known_error": "In our tests on 16 semiconductors with heavy atoms, none an oxide, G₀W₀ from r²SCAN missed the measured band gap by 0.2 eV on average without spin–orbit coupling, and by 0.13 with it."}, "notes": ["For the gap with spin–orbit coupling, each band edge is moved as the coupling moves it in r²SCAN.", "The DFT code gives the quasiparticle levels, and our own scripts extrapolate them in plane waves and k-points and interpolate them onto a denser mesh of k-points.", "Coordinates of k are in the reciprocal axes of the conventional cell."], "caution": "Some of these results are doubtful; see the notes after them.", "structure": {"cell": {"a": 3.825, "c": 6.233}, "sites": [["Sn", "1a", 0, 0, 0], ["Se", "2d", "1/3", "2/3", 0.2529]], "relaxed_in": "r²SCAN+rVV10", "starting_structure": "a measured one from the Crystallography Open Database"}, "values": {"band_gap_eV": 1.47, "gap_type": "indirect", "valence_top_at": "near k = (0.12, 0, 0.26)", "conduction_bottom_at": "near k = (0, 0.47, 0.35)", "least_direct_gap_eV": 1.96, "least_direct_gap_at": "near k = (0, 0.44, 0.26)", "numerical_error_eV": 0.06, "quasiparticle_weight_at_valence_top": 0.75, "quasiparticle_weight_at_conduction_bottom": 0.78, "gap_between_the_same_states_in_r²SCAN_eV": 0.96, "gap_between_the_same_states_with_bare_exchange_eV": 5.9, "band_gap_with_spin_orbit_eV": 1.37, "valence_top_with_spin_orbit_at": "A", "least_direct_gap_with_spin_orbit_eV": 1.94}, "measured": ["The measured band gap is 1.2 eV, an indirect gap, at 300 K, by optical absorption, on a film about 10 μm thick, taken here to be of the form with space group P-3m1 (Kudrynskyi et al., Advanced Functional Materials, 2020).", "The measured least direct gap is 1.62 eV, at an unstated temperature, from optical measurements (quoted by Gonzalez and Oleynik, arXiv:1609.04381, 2016).", "A measured gap includes the effects of vibrations and of spin–orbit coupling, which usually narrow it, and an optical one is lower again by the exciton's binding. Where the gap is indirect, a value that isn't said to be direct or indirect may be the lowest direct gap.", "Measured: band gap 0.97 eV (CdI2 type, single crystal, 300 K, indirect, forbidden transitions, optical absorption edge).", "Measured: band gap 1.0 eV.", "Measured: band gap 1.0 eV (CdI2 type (C6), indirect).", "Measured: smallest direct gap 1.62 eV (CdI2 type (C6), direct transition, optical absorption).", "Measured: smallest direct gap 1.62 eV (CdI2 type, single crystal, 300 K, forbidden direct transitions, optical absorption edge)."], "ground_state": {"method": "r²SCAN+rVV10", "program": "dft", "energy_above_hull_meV_per_atom": 0, "band_gap_eV": 0.9, "band_gap_with_spin_orbit_eV": 0.87, "magnetic_order": "none"}, "notes_on_the_results": {"notes": ["G₀W₀ starts from r²SCAN without rVV10, whose gap on this structure is 0.92 eV.", "In r²SCAN+rVV10 the valence-band top is at a point near k = (0.08, 0.08, 0), where G₀W₀'s band is too near its own top to tell which is higher.", "On 240 k-points, with the screening and the empty bands cut off at 100 eV, G₀W₀'s gap is an unconverged 1.36 eV. Extrapolating the mesh, from 144 and 240 points, changes that by +0.02 eV. Extrapolating the basis, by runs with harder PAW files and cutoffs of up to 400 eV on a coarser mesh, and by a remainder that is fitted to higher cutoffs in small cells, changes it by +0.09 eV. An edge lies between the mesh's points, where the correction is interpolated. The numerical error is about ±0.06 eV, mostly from the basis."]}, "run_times": {"this_property": ["G₀W₀@r²SCAN quasiparticle energies with their ground state, 5 runs (3 atoms): from 7 s (2×2×2 k-mesh, 202 bands, 100 eV screening cutoff) to 5.4 min (2×2×2 k-mesh, 1,462 bands, 400 eV screening cutoff) on 4 vCPUs, summing to 11 min.", "G₀W₀@r²SCAN quasiparticle energies with their ground state (3 atoms, 240 k-points, 202 bands, 100 eV screening cutoff): 5.2 min on 16 vCPUs (Intel Xeon).", "r²SCAN+rVV10 single point with band energies, 2 runs (3 atoms, 320 k-points): 7 s (bands at 44 k-points) and 9 s (bands at 4 k-points) on 4 vCPUs.", "r²SCAN single point, 2 runs (3 atoms): 3 s (144 k-points) and 3 s (576 k-points) on 4 vCPUs (AMD EPYC).", "r²SCAN single point with band energies, 4 runs (3 atoms, 320 k-points): from 4 s (bands at 59 k-points) to 10 s (bands at 192 k-points) on 4 vCPUs, summing to 23 s.", "r²SCAN+SOC single point with band energies (3 atoms, 240 k-points, with a search for the band edges): 52 s on 4 vCPUs (AMD EPYC).", "Together these used 2.3 vCPU-hours."]}}